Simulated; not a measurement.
{"formula": "K3Mn2Br5Cl2", "space_group": "I4/mmm", "property": "orbital make-up of the electronic states", "method": {"name": "r²SCAN+U+rVV10 (U = 1.7 eV on Mn), with Löwdin's projections of the states", "program": "our DFT code", "known_error": "In our tests on eleven compounds of Cr to Ni, VASP's U, which acts on other orbitals than our DFT code's, gave the d states 1 to 9 points more of the valence edge, in one made the lowest empty state another band's, and moved the d states' centre up by up to 0.4 eV and the anion's p down by up to 0.6 in the five where those were compared, while another choice of orbitals often changes a share by 10 to 60% of itself."}, "notes": ["Our DFT code projects the states on free atoms' orbitals, made orthogonal by Löwdin's method, and our own script averages over energy, so counts and shares are approximate.", "A shell's centre is the mean energy of the middle 80% of its filled states, over all its element's atoms, and its marks are the means around their 10% and 90% points. Its count includes its share of the bonds, so a formally empty shell has one too.", "Energies are from the valence-band top, and states are counted down to −12 eV, or −17 for K 3p, Br 4p and Cl 3p. A shell may have gaps between its marks, so its centre is a mean and needn't be a level. Weight in a distant band can pull a mark far out, and the centre too.", "The U lowers the filled states of the shell that it acts on and raises the empty ones, so these figures depend on its size.", "The shares of the highest filled and the lowest empty state are means over any states that are degenerate with them. Those within 0.3 eV can differ, since a flatter band nearby can outweigh that state.", "These states are calculated without spin–orbit coupling, which would split Br 4p.", "The remaining notes are on the crystal's structure and ground state.", "In our tests on five chlorides and bromides, the gap in r²SCAN with a U was up to 1.5 eV too narrow.", "r²SCAN+U+rVV10 can choose the wrong magnetic order, or give one to a crystal that really has none."], "caution": "Some of these results are doubtful; see the notes after them.", "structure": {"cell": {"a": 5.301, "c": 25.763}, "sites": [["K", "2a", 0, 0, 0], ["K", "4e", 0, 0, 0.1823], ["Mn", "4e", 0, 0, 0.3946], ["Br", "2b", 0, 0, 0.5], ["Br", "8g", 0, 0.5, 0.0994], ["Cl", "4e", 0, 0, 0.2999]], "relaxed_in": "r²SCAN+U+rVV10 (U = 1.7 eV on Mn)", "starting_structure": "a calculated one from the Alexandria database"}, "values": {"filled_shells": {"K 3p": {"electrons_per_atom": 6.0, "centre_eV": -12.44, "lower_mark_eV": -12.6, "upper_mark_eV": -12.3}, "Mn 3d": {"electrons_per_atom": 5.2, "centre_eV": -2.88, "lower_mark_eV": -3.9, "upper_mark_eV": -0.7}, "Br 4p": {"electrons_per_atom": 5.7, "centre_eV": -1.68, "lower_mark_eV": -3.7, "upper_mark_eV": -0.4}, "Cl 3p": {"electrons_per_atom": 5.7, "centre_eV": -1.69, "lower_mark_eV": -3.1, "upper_mark_eV": -0.8}}, "shares_within_0.3_eV_of_the_valence_band_top_percent": {"Br 4p": 68, "Mn 3d": 18, "Cl 3p": 12, "the rest": 2}, "shares_within_0.3_eV_of_the_conduction_band_bottom_percent": {"Mn 3d": 53, "Cl 3p": 2, "Br 4p": 2, "the rest": 42}, "shares_of_the_highest_filled_state_percent": {"Br 4p": 50, "Mn 3d": 26, "Cl 3p": 22, "the rest": 2}, "shares_of_the_lowest_empty_state_percent": {"Mn 3d": 4, "Cl 3p": 3, "Br 4p": 1, "the rest": 92}}, "ground_state": {"method": "r²SCAN+U+rVV10", "program": "our DFT code", "energy_above_hull_meV_per_atom": 58, "magnetic_order": "antiferromagnetic"}, "notes_on_the_results": {"notes": ["The highest energy at which K 3p holds most of the states is −12.30 eV, and the next band begins 7.50 eV above that.", "The rest of the states lies in shells that aren't named, such as most elements' outer s, or in no orbital, as between the atoms. At the conduction-band bottom it is so large that the named shells are a poor description. Most metals' empty p shells aren't projected on, so their neighbours' counts and shares take in part of that weight.", "The remaining notes are on the crystal's structure and ground state.", "In rougher runs, whose k-points may differ, another magnetic order lies only 1.7 meV per Mn above the one that is given, and has a gap in r²SCAN+U+rVV10 that is about 0.4 eV narrower."]}, "run_times": {"this_property": ["Our DFT code, r²SCAN+U+rVV10 single point with density of states (24 atoms, 4×4×4 k-mesh, 8×8×8 k-mesh for the density of states, spin-polarised): 3.0 min on 16 vCPUs (Intel Xeon)."]}}